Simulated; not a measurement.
{"property": "cleavage", "host": "Ag3Sn", "host_structure": "D0a", "plane": "(0 0 1)", "series": ["The cleavage of D0a Ag3Sn", "The cleavage of D0a crystals on (0 0 1)"], "definition": "The work of separation is the energy to part the crystal at a cut, per unit area, and so is the sum of the two new faces' energies. The rigid one moves the two sides apart with no atom relaxed, and the traction is its slope with the opening. The cut is the one with the lowest relaxed work that was found in the plane's own cell, and the lowest work also counts any wider cell that was searched. Griffith's toughness is the stress intensity at which a sharp mode-I crack on this plane releases the lowest work, by anisotropic elasticity in plane strain. It is given as a range over the directions of the crack's front. It leaves out lattice trapping and plastic flow, so a ductile metal's real toughness is far higher. The z axis is the plane's normal, so a slab's upper face is (0 0 1).", "method": "r²SCAN in VASP 6.6.1 (a patched build), on 24 atoms that are 15.6 Å thick, in a cell of 4.81 × 6.04 Å, with about 12.5 Å of vacuum once they're apart. The learned potential PET-MAD ranked 19 cuts of the plane's own cell, and searched the lowest for other forms, in 98 relaxations from shakes and bursts of heat. It searched 3 doubled cells likewise, for reconstructions and stepped cuts, in 387 more. r²SCAN then relaxed the starts that are listed, and every value and structure here is DFT's. No atom was added or removed, and a reconstruction of a longer period would be missed. Proposed forms in which a layer peels off were left out, since in a metastable crystal they begin another phase. So were clean faces on which the search's heat or hard shakes had put an atom on another element's site, or sunk one metal below another, which takes diffusion. The slab's middle, with 8 of its atoms, was held as in the crystal. The rest was relaxed on 16 k-points, and the energy is on 48 k-points, with Methfessel–Paxton smearing of 0.2 eV and, where its faces differ, a dipole correction. A relaxation had that only if the slab has a gap and its two vacuum levels differ by over 1 eV. The closed cell has the same points in the plane, and its cut was opened by lengthening its third vector, with fewer points along that as it opens, which can move the curve's tail by up to 3% of the work. All values are from plane waves to 600 eV and the PAW datasets Ag_sv_GW and Sn_d_GW. Stresses were corrected for the basis's Pulay stress. The clean cells were run without spin. PBEsol, RPBE and r²SCAN+rVV10 repeated the key energies, and the traction at r²SCAN's peak, as single points on its structures, strained to their own lattices, but for r²SCAN+rVV10, which is on r²SCAN's. The other functionals had the starting moments of r²SCAN's magnetic states, and tried no others. Bader's charges are from critic2. Neighbours are listed out to 3.60 Å, or to 1.22 times the nearest one's distance if that is more, and gaps are those on the k-mesh. There is no spin–orbit coupling, zero-point motion or temperature.", "known_errors": "The main method missed its check against published measurements, most of them taken from abstracts or at second hand: Griffith's toughness was off by 64% (1.3 MPa√m) at the median of 12 measured planes of metallic crystals, and too low in 9, as plastic flow adds to the real one, and the order was right in 60% of the pairs whose measurements differ by over 30%. The plane of lowest toughness was one that is seen to cleave most readily in 36 of 47 crystals. In a sample of planes, a finer k-mesh or a thicker slab moved the work by under 1%, but by 3% where a face reconstructs deeply. Single points in a second code, our DFT code, on the same structures gave most works within 2%, and all within about 4%. With dispersion a slab still attracts its images: twice the vacuum raised such functionals' works by up to 0.013 J/m², which is 3% of a layered crystal's. A harder search of the wider cells was then added wherever a wider form competes, except in metallic elements, but such a plane may have a still lower one. The traction is that of the cut of the lowest rigid work, and on the learned potential another cut's peak is over 10% lower in 4% of planes.", "rigid_work_of_separation_J_per_m2": {"r2SCAN": 1.432, "PBEsol": 1.622, "RPBE": 0.923, "r2SCAN+rVV10": 1.922}, "relaxed_work_of_separation_J_per_m2": {"r2SCAN": 1.389, "PBEsol": 1.583, "RPBE": 0.894, "r2SCAN+rVV10": 1.884}, "agreement_on_the_lowest_work": "The methods span 0.99 J/m², or 69% of their mean size.", "peak_traction_GPa": {"r2SCAN": 8.86, "PBEsol": 10.5, "RPBE": 6.78, "r2SCAN+rVV10": 10.3}, "agreement_on_the_traction": "The methods span 3.72 GPa, or 41% of their mean size.", "opening_at_the_peak_r2SCAN_ang": 0.6, "Griffith_toughness_r2SCAN_MPa_sqrt_m": [0.327, 0.343], "stiffness_along_the_normal_r2SCAN_GPa": 119, "cut": {"bonds_broken_in_the_cell": "4 Ag–Sn of 2.99 Å, 4 Ag–Sn of 3.03 Å, 4 Ag–Ag of 3.05 Å", "outermost_atoms": "1 Ag + 1 Sn on both faces", "gap_between_its_atomic_planes_ang": 1.75, "bonds_broken_per_nm2": 41.3, "rigid_work_per_broken_bond_r2SCAN_eV": 0.22}, "perfect_crystal_r2SCAN": {"space_group": "Pmmn (59)", "conventional_cell_to_which_the_indices_refer": {"a_ang": 6.041, "b_ang": 4.814, "c_ang": 5.19}, "atoms": [{"element": "Sn", "neighbours_ang": "6 Ag at 2.973, 2 Ag at 2.994, 4 Ag at 3.025", "bader_charge_e": 0.25}, {"element": "Ag", "neighbours_ang": "2 Ag at 2.952, 4 Ag at 2.966, 2 Sn at 2.994, 2 Sn at 3.021, 2 Ag at 3.049", "bader_charge_e": -0.07}, {"element": "Ag", "neighbours_ang": "3 Ag at 2.947, 2 Ag at 2.966, 3 Sn at 2.973, 1 Ag at 3.013, 1 Ag at 3.028, 1 Sn at 3.029, 1 Ag at 3.049", "bader_charge_e": -0.09}]}, "starts_on_the_coarser_mesh_r2SCAN": [{"start": "the rigid cut", "work_J_per_m2": 1.39, "ended": "as the one given"}, {"start": "the rigid cut", "cut": {"bonds_broken_in_the_cell": "4 Ag–Ag of 2.94 Å, 4 Ag–Ag of 2.95 Å, 4 Ag–Sn of 2.98 Å", "outermost_atoms": "2 Ag on both faces", "gap_between_its_atomic_planes_ang": 1.7}, "work_J_per_m2": 1.49}, {"start": "a shake of the best", "work_J_per_m2": 1.39, "ended": "before it had converged"}], "relaxed_slab_r2SCAN": {"work_function_eV": 4.31, "outermost_atoms_of_either_face": [{"element": "Sn", "depth_ang": 0.0, "moved_outwards_ang": 0.08, "moved_sideways_ang": 0.0, "neighbours_ang": "4 Ag at 2.958, 2 Ag at 3.007, 2 Ag at 3.028", "bader_charge_e": 0.21}, {"element": "Ag", "depth_ang": 0.22, "moved_outwards_ang": -0.12, "moved_sideways_ang": 0.0, "neighbours_ang": "2 Ag at 2.852, 4 Ag at 2.939, 2 Sn at 3.028", "bader_charge_e": -0.01}, {"element": "Ag", "depth_ang": 0.89, "moved_outwards_ang": 0.06, "moved_sideways_ang": 0.03, "neighbours_ang": "3 Ag at 2.941, 2 Sn at 2.958, 3 Ag at 2.966, 1 Sn at 2.984, 1 Ag at 3.096", "bader_charge_e": -0.1}], "structure": {"cell_ang": [[4.814, 0.0, 0.0], [0.0, 6.041, 0.0], [0.0, 0.0, 26.3]], "atoms_ang": ["Sn 0.000 0.000 6.175", "Ag 0.000 3.020 6.393", "Ag -2.407 1.472 7.063", "Ag -2.407 4.569 7.063", "Ag 0.000 1.479 8.793", "Ag 0.000 4.562 8.793", "Ag -2.407 0.000 9.641", "Sn -2.407 3.020 9.614", "Sn 0.000 0.000 11.440", "Ag 0.000 3.020 11.467", "Ag -2.407 1.506 12.310", "Ag -2.407 4.534 12.310", "Ag 0.000 1.514 14.006", "Ag 0.000 4.527 14.006", "Ag -2.407 0.000 14.849", "Sn -2.407 3.020 14.876", "Sn 0.000 0.000 16.702", "Ag 0.000 3.020 16.675", "Ag -2.407 1.542 17.524", "Ag -2.407 4.499 17.524", "Ag 0.000 1.548 19.253", "Ag 0.000 4.493 19.253", "Ag -2.407 0.000 19.923", "Sn -2.407 3.020 20.142"]}}, "run_times": ["r²SCAN relaxation of the crystal, in VASP (8 atoms): 1,556 s on 32 vCPUs (AMD EPYC).", "a search of cuts and their faces on the learned potential PET-MAD, 2 runs (24 atoms): 138 to 175 s each on 16 vCPUs (AMD EPYC, Intel Xeon).", "r²SCAN relaxation of a slab, in VASP, 4 runs (24 atoms): 4,405 to 7,989 s each on 32 vCPUs (AMD EPYC, Intel Xeon).", "r²SCAN relaxation of a slab, from a shake, in VASP (24 atoms): 6,060 s on 32 vCPUs (Intel Xeon).", "r²SCAN single point of a slab, in VASP, 4 runs (24 atoms): 344 to 1,844 s each on 32 vCPUs (AMD EPYC, Intel Xeon).", "r²SCAN single point of the closed cell, in VASP (24 atoms): 1,235 s on 32 vCPUs (AMD EPYC).", "r²SCAN single point of a partly opened cut, in VASP, 10 runs (24 atoms): 856 to 1,582 s each on 32 vCPUs (AMD EPYC, Intel Xeon).", "PBEsol relaxation of the crystal, in VASP (8 atoms): 314 s on 32 vCPUs (AMD EPYC).", "PBEsol single point of the closed cell, in VASP (24 atoms): 807 s on 32 vCPUs (AMD EPYC).", "PBEsol single point of a slab, in VASP, 2 runs (24 atoms): 733 to 861 s each on 32 vCPUs (AMD EPYC).", "PBEsol single point of a partly opened cut, in VASP (24 atoms): 886 s on 32 vCPUs (AMD EPYC).", "RPBE relaxation of the crystal, in VASP (8 atoms): 453 s on 32 vCPUs (AMD EPYC).", "RPBE single point of the closed cell, in VASP (24 atoms): 1,035 s on 32 vCPUs (AMD EPYC).", "RPBE single point of a slab, in VASP, 2 runs (24 atoms): 925 to 1,081 s each on 32 vCPUs (AMD EPYC).", "RPBE single point of a partly opened cut, in VASP (24 atoms): 816 s on 32 vCPUs (Intel Xeon).", "r²SCAN+rVV10 single point of the closed cell, in VASP (24 atoms): 2,289 s on 32 vCPUs (AMD EPYC).", "r²SCAN+rVV10 single point of a slab, in VASP, 2 runs (24 atoms): 1,571 to 1,691 s each on 32 vCPUs (AMD EPYC).", "r²SCAN+rVV10 single point of a partly opened cut, in VASP (24 atoms): 1,418 s on 32 vCPUs (AMD EPYC).", "a search of faces in a wider cell on the learned potential PET-MAD, 3 runs (48 atoms): 295 to 630 s each on 16 vCPUs (AMD EPYC, Intel Xeon).", "r²SCAN phonons and stiffness of the unstrained crystal, in VASP (32 atoms): 25,484 s on 32 vCPUs (AMD EPYC)."]}